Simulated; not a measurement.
{"formula": "ScRhAl", "space_group": "P-62m", "property": "plasma frequency and Fermi velocity", "method": {"name": "r²SCAN", "program": "The DFT code and BoltzTraP2 26.3.1", "known_error": "In our tests on 28 metals, its plasma frequencies missed the measured ones by 13% in the median and were mostly too high, most of all in the magnets Fe and FeSn, at 1.7 and 2.6 times the measured."}, "notes": ["BoltzTraP2 interpolated the bands from 312 irreducible k-points. The sums over the Fermi surface are at 300 K, without spin–orbit coupling. The plasma frequency is Drude's, unscreened. All electrons are taken to have one mean free path λ, which isn't calculated. Correlations that make electrons heavier are left out."], "values": {"plasma_frequency_eV": 3.54, "rms_fermi_velocity_1e5_m_per_s": 3.7, "resistivity_times_mean_free_path_1e-16_ohm_m2": 15.9, "lowest_plasma_frequency_eV": 2.85, "highest_plasma_frequency_eV": 4.63, "resistivity_times_mean_free_path_along_best_axis_1e-16_ohm_m2": 8.91, "resistivity_times_mean_free_path_along_worst_axis_1e-16_ohm_m2": 26.4}, "structure": {"cell": {"a": 6.845, "c": 3.761}, "sites": [["Sc", "3f", 0.4106, 0, 0], ["Rh", "1a", 0, 0, 0], ["Rh", "2d", "1/3", "2/3", 0.5], ["Al", "3g", 0.7507, 0, 0.5]], "relaxed_in": "r²SCAN", "starting_structure": "a calculated one from the Alexandria database"}, "ground_state": {"method": "r²SCAN", "program": "dft", "energy_above_hull_meV_per_atom": 70, "magnetic_order": "none"}, "notes_on_the_results": {"notes": ["The plasma frequency is 2.85 eV in the ab plane and 4.63 along c, with a root mean square of 3.54. On their own k-mesh, these sums have 0.59 states per eV and atom at the Fermi level.", "The resistivity times λ is 26.4 × 10⁻¹⁶ Ω m² in the ab plane and 8.91 along c, with a harmonic mean of 15.9.", "The remaining notes are on the crystal's structure and ground state.", "Another structure of this formula, one from Alexandria in space group Pnma, lies 37 meV per atom below the crystal."]}, "run_times": {"this_property": ["r²SCAN single point with band energies (9 atoms, 396 k-points, bands at 56 k-points): 27 s on 4 vCPUs (Intel Xeon).", "r²SCAN single point with band energies, 4 runs (9 atoms, 396 k-points): from 11 s (bands at 140 k-points) to 18 s (bands at 320 k-points) on 16 vCPUs (Intel Xeon), summing to 55 s.", "BoltzTraP2, band interpolation and Boltzmann transport, 3 runs (9 atoms, 7 bands): from 6 s (140 irreducible k-points) to 7 s (56 irreducible k-points) on 4 vCPUs (Intel Xeon), summing to 19 s.", "Together these used 18 vCPU-minutes."]}}